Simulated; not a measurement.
{"material": "amorphous Al₅₉Hf₂₆Si₁₅ oxynitride with 32% N", "nominal_atomic_percent": {"Al": 23.89, "Hf": 10.53, "N": 19.04, "O": 40.47, "Si": 6.07}, "how_its_cells_were_made": "The learned potential PET-MAD-S 1.6 cooled 6 melts of about 100 atoms (starting temperature 3900 to 4500 K) at 86 to 99 K/ps, with its pressure corrected to DFT's, to 45% of their starting temperature, and then to 300 K in a few ps. VASP, in r²SCAN+rVV10 without spin, then relaxed each glass's atoms and volume at 0 K. Springs kept the hot anions from pairing. So fast a quench leaves more disorder than a real glass has, and the composition may really crystallise or unmix.", "cell": "Number 2 of 6. One cell's values scatter about the glass's.", "atoms_in_the_cell": {"Al": 25, "Hf": 10, "N": 19, "O": 41, "Si": 6}, "structure": {"method": "A learned potential's quench, last relaxed in r²SCAN+rVV10 by our DFT code.", "cubic_cell_side_angstrom": 10.504, "positions_angstrom": {"Al": [[9.14, 6.81, 8.08], [10.31, 2.59, 5.25], [6.57, 10.09, 6.61], [6.83, 7.5, 2.07], [3.42, 0.99, 4.49], [0.99, 6.03, 3.65], [2.0, 0.06, 6.37], [5.65, 4.08, 8.4], [6.36, 6.81, 7.42], [5.68, 9.02, 4.0], [4.85, 2.06, 10.27], [7.99, 0.43, 3.95], [6.23, 4.71, 1.15], [5.33, 2.69, 2.86], [7.99, 1.95, 6.65], [10.34, 3.59, 8.4], [9.28, 3.42, 0.8], [2.45, 9.04, 3.45], [3.26, 5.98, 4.8], [2.27, 3.3, 2.89], [4.66, 6.49, 10.16], [4.82, 1.72, 7.23], [1.87, 9.79, 0.72], [8.27, 4.92, 6.34], [1.07, 9.09, 8.58]], "Hf": [[7.98, 3.58, 3.46], [0.22, 0.76, 2.99], [4.14, 8.76, 8.13], [1.05, 7.4, 6.17], [9.25, 0.82, 9.15], [8.45, 7.62, 4.7], [2.47, 3.72, 6.94], [7.29, 0.94, 1.21], [1.1, 5.91, 9.84], [9.66, 8.82, 1.33]], "N": [[5.26, 8.54, 10.1], [2.37, 8.88, 7.03], [8.77, 7.32, 2.68], [8.84, 10.43, 2.32], [6.19, 7.3, 3.79], [8.3, 0.08, 7.28], [3.17, 1.49, 6.29], [8.46, 1.98, 0.09], [0.9, 9.27, 2.26], [5.94, 4.41, 3.07], [9.61, 0.84, 4.93], [3.68, 2.18, 3.2], [6.94, 1.78, 3.2], [9.98, 8.67, 5.68], [8.62, 3.29, 5.46], [2.21, 7.4, 4.24], [7.2, 9.59, 4.85], [0.4, 7.33, 8.33], [8.14, 4.79, 1.46]], "O": [[10.29, 6.19, 4.96], [10.07, 6.86, 0.46], [2.3, 5.58, 6.25], [6.32, 1.51, 6.23], [7.72, 8.06, 0.66], [0.61, 2.98, 6.73], [4.78, 6.75, 8.33], [2.42, 4.88, 3.67], [2.88, 6.47, 10.37], [10.46, 9.68, 10.0], [1.79, 0.01, 4.47], [3.39, 9.3, 1.64], [5.76, 2.86, 1.07], [7.61, 5.42, 4.67], [5.41, 4.81, 9.97], [1.63, 4.39, 8.6], [9.53, 2.64, 2.45], [4.87, 5.64, 5.31], [9.47, 5.09, 7.68], [6.75, 4.99, 7.41], [5.75, 2.33, 8.81], [1.82, 3.49, 1.16], [5.2, 0.52, 0.56], [2.51, 9.43, 9.61], [1.49, 0.99, 1.14], [8.91, 2.52, 8.05], [0.41, 0.07, 7.35], [1.02, 2.54, 3.95], [4.4, 3.58, 7.27], [7.54, 7.51, 8.77], [5.97, 9.25, 2.15], [5.06, 10.49, 7.75], [7.59, 10.13, 9.89], [8.08, 6.84, 6.58], [4.12, 9.8, 4.2], [0.57, 2.07, 9.47], [5.68, 6.44, 1.2], [3.18, 2.11, 9.85], [0.12, 5.32, 2.36], [5.81, 8.41, 6.82], [10.16, 4.36, 10.1]], "Si": [[1.76, 2.26, 0.09], [9.31, 6.02, 1.71], [9.62, 10.2, 6.25], [6.99, 8.61, 9.86], [4.84, 9.49, 0.96], [6.02, 5.68, 4.18]]}}, "density": {"method": "The volume that VASP's r²SCAN+rVV10 gave after the learned potential's quench.", "known_error": "It was 4% from the measured density (root mean square) in 45 oxide glasses and dense films.", "g_per_cm3": 5.09}, "thermal_conductivity": {"method": "Calculated by the harmonic theory of Allen and Feldman, in r²SCAN+rVV10 without spin, by our plane-wave PAW DFT code. That relaxed the cell's atoms again at its volume, to 0.003 eV/Å, and found its force constants by perturbation theory, at 500 eV and Γ. They were interpolated to 4×4×4 wavevectors, with the long-ranged forces of the Born charges. A mode's diffusivity sums its couplings to the others by the heat flux, and we gave that sum's delta function a Gaussian's standard deviation of 1.5 meV, which is four spacings of the lower half of the modes. The modes have Bose–Einstein statistics, and the structure is frozen at every temperature. Anharmonicity, the long free paths of sound waves, any electrons' heat and a film's interfaces are left out.", "known_error": "It usually reads low, and it failed its check on films. For about 55 bulk oxide glasses at room temperature, it gave a median 0.8 of the measured value, and 0.65 to 1.1 for eight in ten. About a quarter of those were measured as diffusivities, which we multiplied by our own heat capacities. For 19 oxide and nitride films the median was 0.8 too, but that range was 0.5 to 1.6, and it predicted the changes between one laboratory's films no better than assuming none. In–Zn and In–Ga–Zn oxides read 0.45 to 0.75, and no oxide of Hf or Zr could be checked. Other temperatures are nearly unchecked, and the cold values can be much lower still, as Si₃N₄'s was at 100 K.", "at_300_k_w_per_m_k": 0.978, "along_x_y_and_z_at_300_k_w_per_m_k": [0.981, 1.01, 0.946], "by_temperature_w_per_m_k": {"100 K": 0.368, "150 K": 0.578, "200 K": 0.75, "250 K": 0.881, "300 K": 0.978, "400 K": 1.11, "500 K": 1.18, "600 K": 1.23}}, "dielectric_response": {"method": "Perturbation theory in r²SCAN+rVV10 by our DFT code, on a shifted 2×2×2 mesh, with the ions' part from the harmonic modes at Γ. One soft mode can dominate that part in a cell.", "known_error": "These weren't themselves checked against measurements. In 356 oxide cells both constants were a median 2% above those of a method in VASP, whose static constant erred by about 25% against measured oxides. That one was 1.6 to 1.8 times too high for five of nine films with much La or Zr, and only 0.4 to 0.6 of the four highest measured constants, those of Nb₂O₅, SrTa₂O₆, LaLuO₃ and a bismuth borate.", "electronic_dielectric_constant": 3.77, "static_dielectric_constant": 11.3, "mean_born_charges_e": {"Al": 2.8, "Hf": 4.45, "N": -2.52, "O": -2.11, "Si": 3.29}}, "run_times": ["r²SCAN+rVV10 relaxation, perturbation theory with a field and Allen–Feldman sums in our DFT code (101 atoms): 594 s on 16 vCPUs (AMD EPYC)."]}